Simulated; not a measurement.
{"title": "The residual resistivity of ZrN (rock salt) with Si on sites of Zr, 12.0 for each 100 of all its sites, which is 24% of its Zr sites", "composition, at.%": {"Zr": 38.0, "N": 50.0, "Si": 12.0}, "the perfect crystal": "ZrN (rock salt), Fm-3m (225)", "series": ["The residual resistivity of ZrN (rock salt) with Si on sites of Zr", "The residual resistivity of ZrN (rock salt) with defects, about 12 for each 100 of all the crystal's sites", "The residual resistivity of nitrides with Si on sites of the other element, about 12 for each 100 of all the crystal's sites"], "method": "The Kubo–Greenwood formula, summed by our own script on the levels and velocities of plane-wave PAW DFT in VASP 6.6.1, in r²SCAN, PBEsol and LDA, all on structures that PBEsol relaxed at 520 eV on 2×2×2 k-points. Each method has one self-consistent run on each cell, on 8 other inequivalent k-points, at 400 eV, with a Gaussian smearing of 0.1 eV and the PBE PAW datasets N, Si and Zr_sv. The runs have no spin, and no moments were tried. A periodic cell conducts perfectly by itself, so each one's conductivity, as a mean over directions, was summed with an added scattering rate η of 0.1 to 0.5 eV (a Lorentzian's half width), and fitted to 1/(ρ + aη) + cη. The result is the cells' mean ρ, and the extrapolation is our own. The atoms are at rest, so it leaves out phonons, as well as grain boundaries, surfaces, spin–orbit coupling and localisation beyond the cell.", "structures found by": "Three supercells of different shapes each had 104 Zr and 104 N sites. In each, 25 random Zr atoms were replaced by Si. Each cell was shaken and relaxed on the learned potential PET-MAD, and PBEsol then relaxed its atoms and its cell. The disorder is frozen in, and wasn't annealed. We didn't calculate whether the crystal would hold so much, or would hold it in this form, so a real film may instead have other defects, clusters or a second phase.", "our tests": "We compared about 680 of our results with about 3 defects for each 100 sites, in PBEsol, with the dilute limit by another method and program, which they needn't match exactly. In hosts with ample carriers, about 530 defects with no spin gave a median of 0.99 times that limit, with four fifths between 0.78 and 1.22 times, and all between 0.3 and 2.5. Another 70 weak scatterers, whose limit is under 5 µΩ·cm, gave 0.8 to 2.3 times, and 34 that were run with spin 0.2 to 1.9. In semimetals and other hosts with few carriers, 46 gave 0.1 to 3.3 times. That leaves out the cases that we call unresolved and ten whose guests lay in another place, and no larger amount was compared. The functionals share these errors, so their spread is no bound on them.", "lab check": "This method narrowly passed its lab check on crystals. r²SCAN (or PBEsol, for three with moments) was off by a factor of 1.32 on average, where our limit for passing is 1.35, against the measured residual resistivities of 21 crystals with 2 to 26% of vacancies or solutes. It gave 0.6 to 1.3 times the measured value, but 3.5 times for one nitride whose perfect crystal is unstable. It put in the right order all ten pairs that differ only in amount, and whose measured values differ by over 20%. None had interstitials or exchanged atoms, and none was of NiAl, TiN, Ru, Mo, Rh or Ir.", "doubts": ["Some of these results are doubtful; see the notes after them."], "results": {"r²SCAN": {"the residual resistivity, in µΩ·cm": 173, "the same from each cell alone, µΩ·cm": [181, 164, 174], "the same from η of 0.2 to 0.6 eV, µΩ·cm": 174, "the same for the perfect crystal, which should give zero, µΩ·cm": 0.1, "states at the Fermi level, per eV and atom": 0.29, "the perfect crystal's states there": 0.31}, "PBEsol": {"the residual resistivity, in µΩ·cm": 162, "the same from each cell alone, µΩ·cm": [167, 157, 161], "the same from η of 0.2 to 0.6 eV, µΩ·cm": 163, "the same for the perfect crystal, which should give zero, µΩ·cm": 0.1, "states at the Fermi level, per eV and atom": 0.3, "the perfect crystal's states there": 0.32}, "LDA": {"the residual resistivity, in µΩ·cm": 161, "the same from each cell alone, µΩ·cm": [167, 156, 160], "the same from η of 0.2 to 0.6 eV, µΩ·cm": 162, "the same for the perfect crystal, which should give zero, µΩ·cm": 0.1, "states at the Fermi level, per eV and atom": 0.31, "the perfect crystal's states there": 0.32}}, "the methods' range, as % of their mean": 7, "the resistivity over the number of defects for each 100 of all the sites, µΩ·cm": {"r²SCAN": 14, "PBEsol": 13, "LDA": 13}, "each element's rough share of the states at the Fermi level within the atoms' spheres, in r²SCAN, %": {"Zr": 81, "N": 15, "Si": 4}, "the relaxed cells, in PBEsol": {"density, g/cm³": 6.54, "the perfect crystal's density, g/cm³": 7.4, "swelling over the perfect crystal with as many sites, % by volume (unsure by 0.5 points or more)": -3.3, "the largest principal strain of any cell against the perfect crystal, at equal volumes, % (unsure by up to 2 points)": 0.9, "rms move of the atoms from their sites, Å": 0.35, "shortest and typical distance from an atom of the first element to the nearest of the second, Å": {"Si–Si": [2.6, 2.88], "Si–Zr": [2.7, 2.88], "Si–N": [1.73, 1.78], "Zr–Zr": [2.91, 3.09], "Zr–N": [2.1, 2.22], "N–N": [2.54, 2.75]}}, "the first cell": {"vectors, Å": [[6.748, -9.003, 6.822], [-11.29, -6.808, -0.03], [4.438, -6.729, -11.278]], "atoms, Å": [["N", -2.28, -17.83, -4.74], ["N", -2.36, -8.97, -8.92], ["N", 6.76, -15.72, -3.16], ["N", 8.43, -13.49, -2.96], ["N", -0.12, -18.08, -2.24], ["N", 2.23, -11.29, -6.67], ["N", 4.13, -9.0, -6.79], ["N", -4.57, -13.35, -6.77], ["N", 0.03, -15.72, -4.46], ["N", 2.6, -13.57, -4.5], ["N", 4.5, -11.2, -4.5], ["N", -4.48, -15.73, -4.58], ["N", 2.22, -15.41, -1.96], ["N", 5.23, -13.6, -2.09], ["N", 6.69, -11.19, -2.73], ["N", -2.34, -15.78, -2.94], ["N", -4.59, -8.44, -6.8], ["N", 4.52, -15.22, 0.05], ["N", 6.82, -13.56, 0.18], ["N", -2.32, -18.13, 0.07], ["N", -2.95, -11.11, -6.66], ["N", 0.61, -9.08, -6.64], ["N", 2.26, -6.9, -6.87], ["N", -6.42, -11.24, -6.72], ["N", -2.31, -12.89, -4.52], ["N", 0.14, -11.23, -4.81], ["N", 2.28, -8.91, -4.36], ["N", 4.12, -6.71, -4.5], ["N", -4.52, -11.21, -4.46], ["N", 0.03, -13.57, -2.06], ["N", 2.29, -11.95, -2.16], ["N", 4.49, -9.01, -2.23], ["N", -4.54, -13.53, -2.25], ["N", 0.06, -15.58, 0.05], ["N", 1.76, -13.7, -0.01], ["N", 4.52, -11.94, 0.01], ["N", -4.56, -15.83, 0.02], ["N", -4.23, -6.65, -4.89], ["N", 4.42, -13.56, 2.37], ["N", 6.71, -11.3, 2.18], ["N", -2.29, -15.79, 2.27], ["N", -2.32, -9.5, -4.56], ["N", -0.88, -6.83, -4.46], ["N", 2.26, -4.43, -4.36], ["N", -6.79, -9.03, -4.44], ["N", -2.27, -11.27, -2.2], ["N", -0.08, -9.04, -2.21], ["N", 2.23, -6.75, -2.35], ["N", -6.78, -11.24, -1.93], ["N", -1.99, -13.6, 0.0], ["N", -0.07, -11.65, 0.0], ["N", 2.19, -9.07, 0.1], ["N", 4.5, -6.58, 0.06], ["N", -4.75, -11.28, 0.05], ["N", -0.09, -13.53, 2.45], ["N", 2.21, -11.25, 2.83], ["N", 4.48, -9.01, 2.29], ["N", -4.62, -13.54, 2.29], ["N", -6.73, -6.2, -2.19], ["N", 2.24, -13.38, 4.56], ["N", 4.88, -11.27, 4.54], ["N", 6.74, -9.18, 4.57], ["N", -4.88, -9.03, -2.2], ["N", -2.35, -6.78, -2.15], ["N", -0.05, -4.62, -2.16], ["N", -8.3, -8.93, -2.07], ["N", -2.33, -9.02, 0.02], ["N", -0.1, -6.82, 0.02], ["N", 2.17, -4.6, 0.17], ["N", -6.73, -9.36, -0.12], ["N", -2.38, -11.29, 2.3], ["N", -0.06, -9.03, 2.23], ["N", 2.19, -6.8, 2.26], ["N", -6.93, -11.26, 1.71], ["N", -2.12, -13.53, 4.55], ["N", 0.02, -11.74, 4.56], ["N", 2.22, -8.88, 4.76], ["N", 8.84, -13.4, -6.17], ["N", -0.03, -18.08, -6.66], ["N", -6.8, -4.58, 0.09], ["N", 2.16, -11.14, 6.2], ["N", 9.12, -15.66, -4.54], ["N", -0.35, -20.29, -4.45], ["N", -4.95, -6.73, -0.05], ["N", -2.29, -4.49, 0.02], ["N", -0.09, -2.28, -0.14], ["N", -8.27, -6.9, -0.06], ["N", -4.59, -9.03, 2.33], ["N", -2.31, -6.76, 2.32], ["N", -0.2, -4.55, 2.26], ["N", -8.94, -9.04, 1.4], ["N", 2.12, -15.78, -6.69], ["N", 4.4, -13.53, -6.62], ["N", 6.73, -11.28, -6.09], ["N", -2.38, -15.58, -6.34], ["N", 2.17, -18.09, -4.47], ["N", 4.58, -15.62, -4.57], ["N", 6.08, -13.35, -4.53], ["N", -2.33, -13.47, -8.87], ["N", -0.13, -11.2, -8.16], ["N", 2.22, -8.96, -8.84], ["N", 4.48, -6.76, -9.06], ["N", -4.59, -11.24, -8.8], ["N", -0.1, -13.57, -6.68], ["Si", 6.36, -16.11, -4.86], ["Si", 9.21, -13.88, -4.51], ["Si", -2.72, -18.36, -6.42], ["Si", 4.35, -13.79, -4.83], ["Si", 6.22, -11.54, -4.4], ["Si", 6.69, -13.94, -3.0], ["Si", 0.52, -10.88, -6.54], ["Si", 2.34, -8.69, -7.04], ["Si", -2.73, -16.13, -4.66], ["Si", 1.84, -13.64, -1.84], ["Si", 1.9, -15.62, 0.02], ["Si", 5.16, -13.56, -0.35], ["Si", -4.66, -11.58, -7.03], ["Si", -2.79, -11.18, -4.85], ["Si", 2.28, -7.06, -4.22], ["Si", -0.16, -13.54, -0.18], ["Si", -2.44, -6.22, -5.0], ["Si", -0.35, -13.51, 4.22], ["Si", 1.81, -11.69, 4.51], ["Si", -6.6, -9.44, -1.99], ["Si", -0.05, -2.11, -1.99], ["Si", -6.59, -11.33, -0.03], ["Si", 2.53, -4.01, 1.86], ["Si", -8.35, -8.67, -0.22], ["Si", -6.64, -6.24, -0.39], ["Zr", 6.62, -13.45, -6.84], ["Zr", 2.13, -20.32, -4.39], ["Zr", 4.36, -18.09, -4.35], ["Zr", -0.17, -13.47, -8.88], ["Zr", 2.04, -11.22, -9.03], ["Zr", 4.53, -9.01, -9.1], ["Zr", -0.11, -15.83, -6.65], ["Zr", 2.12, -13.57, -6.76], ["Zr", 4.49, -11.2, -6.86], ["Zr", -0.04, -17.99, -4.47], ["Zr", 2.23, -15.82, -4.46], ["Zr", -0.07, -20.31, -2.23], ["Zr", 2.16, -17.95, -2.19], ["Zr", 4.56, -15.77, -2.22], ["Zr", -4.5, -13.61, -9.07], ["Zr", -2.27, -11.19, -8.88], ["Zr", -0.09, -8.94, -8.85], ["Zr", 2.22, -6.74, -9.13], ["Zr", -4.65, -15.82, -6.78], ["Zr", -2.29, -13.48, -6.66], ["Zr", 4.47, -6.75, -6.84], ["Zr", -0.04, -13.46, -4.53], ["Zr", 2.35, -11.27, -4.33], ["Zr", 4.48, -8.93, -4.49], ["Zr", -2.4, -18.05, -2.38], ["Zr", -0.19, -15.84, -2.3], ["Zr", 4.47, -11.25, -2.18], ["Zr", -0.09, -18.01, 0.0], ["Zr", 6.79, -11.26, -0.01], ["Zr", -2.47, -8.85, -6.76], ["Zr", 0.13, -6.83, -6.42], ["Zr", 2.27, -4.53, -6.58], ["Zr", -4.66, -13.46, -4.48], ["Zr", -0.07, -9.04, -4.43], ["Zr", -4.56, -15.78, -2.29], ["Zr", -2.33, -13.51, -2.32], ["Zr", -0.06, -11.25, -2.27], ["Zr", 2.23, -9.06, -2.13], ["Zr", 4.5, -6.78, -2.23], ["Zr", -2.33, -15.88, 0.09], ["Zr", 2.25, -11.36, 0.04], ["Zr", 4.49, -8.95, 0.05], ["Zr", -2.3, -18.02, 2.41], ["Zr", -0.02, -15.78, 2.31], ["Zr", 2.17, -13.46, 2.28], ["Zr", 4.5, -11.32, 2.27], ["Zr", -6.81, -11.25, -4.5], ["Zr", -4.59, -8.91, -4.48], ["Zr", 0.06, -4.53, -4.38], ["Zr", -4.45, -11.33, -2.21], ["Zr", -2.34, -9.05, -2.29], ["Zr", -0.18, -6.86, -2.29], ["Zr", 2.13, -4.36, -2.15], ["Zr", -4.53, -13.58, 0.01], ["Zr", -2.33, -11.32, 0.07], ["Zr", -0.08, -9.06, 0.04], ["Zr", 2.19, -6.81, 0.09], ["Zr", -4.58, -15.83, 2.27], ["Zr", -2.38, -13.55, 2.26], ["Zr", -0.08, -11.28, 2.23], ["Zr", 2.24, -9.09, 2.31], ["Zr", 4.41, -6.68, 2.32], ["Zr", -2.29, -15.78, 4.53], ["Zr", 4.53, -9.03, 4.53], ["Zr", -4.51, -6.72, -2.35], ["Zr", -2.23, -4.52, -2.18], ["Zr", -4.53, -8.99, 0.08], ["Zr", -2.37, -6.73, 0.09], ["Zr", -0.1, -4.54, 0.06], ["Zr", -4.68, -11.29, 2.41], ["Zr", -2.34, -9.05, 2.3], ["Zr", -0.03, -6.77, 2.29], ["Zr", -4.49, -13.56, 4.57], ["Zr", -2.27, -11.27, 4.55], ["Zr", -0.09, -9.04, 4.41], ["Zr", -4.52, -4.43, -0.01], ["Zr", -2.31, -2.27, 0.01], ["Zr", -11.17, -6.86, -0.03], ["Zr", -6.79, -9.01, 2.43]]}, "notes_on_the_results": {"doubts": ["In the relaxation up to 12% of a cell's atoms on sites moved by over 0.6 Å, so the lattice has partly rebuilt itself, and the name says only how it began."]}, "run_times": ["relaxations with the learned potential PET-MAD, and not DFT, 4 runs (208 atoms): 28 to 101 s each on 4 vCPUs (AMD EPYC).", "PBEsol relaxation, in VASP, 9 runs (208 atoms): 1,076 to 10,523 s each on 32 vCPUs (AMD EPYC, Intel Xeon).", "r²SCAN single point with optical matrix elements, in VASP, 6 runs (208 atoms): 1,783 to 3,804 s each on 32 vCPUs (AMD EPYC, Intel Xeon).", "PBEsol single point with optical matrix elements, in VASP, 6 runs (208 atoms): 1,611 to 1,989 s each on 32 vCPUs (AMD EPYC, Intel Xeon).", "LDA single point with optical matrix elements, in VASP, 6 runs (208 atoms): 1,239 to 2,526 s each on 32 vCPUs (AMD EPYC, Intel Xeon)."]}